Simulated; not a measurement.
{"formula": "NiNb3Se6", "space_group": "P6_322", "property": "core-level shift in X-ray photoemission", "of": {"line": "Nb 3d", "reference": "niobium, in space group 229"}, "method": {"name": "r²SCAN without spin–orbit coupling, with a core electron lifted to the Fermi level on one atom in a supercell of 60 atoms, and the valence electrons relaxed (ΔSCF). Our own script subtracts the reference crystal's result", "program": "VASP 6.6.1", "known_error": "Our only tests on magnets were ten lines of Fe, Co, Ni, NiO, Co₃Sn₂S₂, CuBi₂O₄ and VN (to which r²SCAN gives moments), of which divalent Cu's lay 1.5 eV below the measured one, and the others from 0.7 below to 0.4 above, while in ionic oxides without moments most lines were about 1 eV too high."}, "notes": ["The sites of Nb are numbered as the structure lists them, and a value without a site is the mean over its atoms.", "A positive shift is a higher binding energy than the reference's. The initial-state part is from the level's depth in the ground state, and the screening part is positive where the hole is screened less well than in the reference. Satellites, vibrations and surfaces are left out.", "The level's depth is from the crystal's own cell, and the screening part from two runs of the supercell with the same settings, with the hole and without. There the hole's atom is a species of its own, and the others may have softer PAW files.", "The reference was calculated at its measured structure.", "The remaining notes are on the crystal's structure and ground state.", "Without a U, r²SCAN can turn an insulating sulfide or selenide with moments into a metal, as r²SCAN did GaV₄S₈ in our tests, though most such metals had no gap in HSE06 either.", "r²SCAN can give a metal moments that are too large, or that the real one lacks, and can choose the wrong order."], "structure": {"cell": {"a": 6.048, "c": 12.575}, "sites": [["Ni", "2c", "1/3", "2/3", 0.25], ["Nb", "2a", 0, 0, 0], ["Nb", "4f", "1/3", "2/3", 0.5007], ["Se", "12i", 0.0023, 0.3332, 0.8682]], "relaxed_in": "r²SCAN", "starting_structure": "a calculated one from the Materials Project"}, "values": {"binding_energy_from_the_fermi_level_eV": 203.43, "binding_energy_shift_eV": 1.13, "initial_state_part_eV": 1.28, "screening_part_eV": -0.15, "binding_energy_from_the_fermi_level_by_site_eV": {"Nb1": 203.39, "Nb2": 203.45}, "binding_energy_shift_by_site_eV": {"Nb1": 1.09, "Nb2": 1.15}, "initial_state_part_by_site_eV": {"Nb1": 1.24, "Nb2": 1.3}, "screening_part_by_site_eV": {"Nb1": -0.15, "Nb2": -0.14}, "counted_from": "the Fermi level", "reference_counted_from": "the Fermi level"}, "ground_state": {"method": "r²SCAN", "program": "our DFT code", "energy_above_hull_meV_per_atom": 6, "magnetic_order": "antiferromagnetic"}, "notes_on_the_results": {"notes": ["The spins were started in the crystal's antiferromagnetic order. The reference, niobium, is calculated with no moments allowed, so any shift includes what the moments themselves do."]}, "run_times": {"this_property": ["VASP, r²SCAN ground state with its core levels, 2 runs: 19 s (1 atom, 23×23×23 k-mesh) and 12 min (20 atoms, 256 k-points, spin-polarised) on 16 vCPUs (AMD EPYC).", "VASP, r²SCAN ΔSCF core-level binding energy from a ground state and a core-hole run, 3 runs: from 7.2 min (27 atoms, 4×4×4 k-mesh) to 35 min (60 atoms, 3×3×3 k-mesh, spin-polarised) on 16 vCPUs (AMD EPYC), summing to 72 min.", "Together these used 23 vCPU-hours.", "Its runs, timed or not, include those on its reference."]}}